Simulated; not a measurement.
{"material": "amorphous Si₀.₉Hf₀.₁O₂ on 4H-SiC", "family": "amorphous insulators on GaN and silicon carbide", "design": {"channel": "4H-SiC", "host": "Si", "guest": "Hf", "share": 0.1, "nitrogen": 0}, "what": "one periodic stack of amorphous Si₀.₉Hf₀.₁O₂ and 4H-SiC(0001), with two interfaces", "formula": "Hf4C120H24O84Si152", "method": "Quenched from the melt with the learned potential PET-MAD, and partly relaxed in r²SCAN with the channel's inner planes held. The barriers use this stack's line-up, HSE06 edges for the channel, and dielectric-dependent PBE0 edges for the vibrating glass. The channel is two mirrored halves, whose backs are capped with hydrogen and face each other across a gap.", "check_against_measurements": {"summary": "Barriers for holes were compared with 18 photoemission values from three groups, mostly of simple oxides on GaN. A change of insulator within one group's values was 0.63 eV off, against 1.03 eV for predicting no change, but among the metal oxides alone it was hardly better than predicting no change. Barriers for electrons failed the same check (1.6 eV off, no better than no change), and oxynitrides, the interface's own dipole and the other properties are unchecked.", "properties": {"barrier for holes": {"bar": "missed, with an error in a change of 0.63 eV, where 0.5 was allowed and predicting no change gives 1.03", "least_change_taken_as_resolved": "0.65 eV"}}, "failed": {"barrier for electrons": "an error in a change of 1.63 eV, against a bar of 0.50 and 1.60 for predicting no change"}}, "known_limit": "Against 12 measured cases on GaN and SiC, ten of this method's conduction edges were within about 0.8 eV, as often high as low. MgO's was about 3 eV too low, and that of an oxide of Al and Ti 1.5 eV too high. So a change in the barrier for electrons between insulators was no better than predicting none.", "caveats": ["By our own rule, a cell is partly crystallised if its cations' strongest Bragg peak is over half a perfect crystal's. Glassy ones have 0.15 to 0.4 of it, and some lie between.", "The hybrid's gaps of these glasses can miss those of real films by about 2 eV either way. Silica's is 9.9 eV against a measured 8.9 (Afanas'ev and Stesmans, 2000), and MgO's barriers on GaN are 2.3 eV for holes and 0.1 for electrons, against a measured 1.2 and 2.8 (Supardan and colleagues, 2019)."], "against_photoemission": "This very pair wasn't compared. In the check's SiO₂ on 4H-SiC, the insulator's conduction edge over the channel's valence edge is 0.13 eV above one group's measured value, and the barrier for holes is 0.88 eV above one group's measured value. This design may miss by another amount.", "quench_ps": 13.8, "partly_crystallised": false, "strongest_bragg_peak_of_the_cations": 0.198, "barriers_ev": {"electrons": 2.92, "holes": 3.075}, "r2scan_gap_at_one_k_point_ev": 2.99, "largest_force_left_ev_angstrom": 0.045, "structure_from_learned_potential": {"lattice_angstrom": [[9.228, 5.328, 0.0], [-9.228, 5.328, 0.0], [0.0, 0.0, 45.8]], "sites_fractional": [["Si", 0.0025, 0.5018, 0.597], ["Si", 0.1682, 0.8374, 0.5982], ["Si", 0.0018, 0.9991, 0.5985], ["Si", 0.1663, 0.3356, 0.5976], ["Si", 0.3321, 0.6656, 0.5983], ["Si", 0.3437, 0.1775, 0.6002], ["Si", 0.4976, 0.5002, 0.5986], ["Si", 0.6686, 0.8341, 0.5997], ["Si", 0.504, 0.0047, 0.5987], ["Si", 0.6724, 0.3335, 0.5966], ["Si", 0.8288, 0.6617, 0.5974], ["Si", 0.8326, 0.1675, 0.598], ["C", 0.1687, 0.6711, 0.5844], ["C", 0.3364, 0.0053, 0.586], ["C", 0.1699, 0.1679, 0.5864], ["C", 0.333, 0.5007, 0.5838], ["C", 0.5008, 0.8343, 0.5864], ["C", 0.506, 0.3381, 0.5845], ["C", 0.6645, 0.6673, 0.5849], ["C", 0.8359, 0.0011, 0.5856], ["C", 0.6679, 0.1659, 0.583], ["C", 0.8363, 0.5005, 0.5838], ["C", 0.9987, 0.8322, 0.5848], ["C", 0.9991, 0.3327, 0.584], ["Si", 0.1671, 0.6677, 0.5432], ["Si", 0.3342, 0.0014, 0.5439], ["Si", 0.1674, 0.1668, 0.5439], ["Si", 0.3334, 0.5002, 0.5431], ["Si", 0.5001, 0.8334, 0.544], ["Si", 0.5008, 0.334, 0.5433], ["Si", 0.6657, 0.6667, 0.5435], ["Si", 0.8338, 0.0001, 0.5437], ["Si", 0.6667, 0.1663, 0.5427], ["Si", 0.8338, 0.4999, 0.5428], ["Si", 0.9997, 0.8331, 0.5434], ["Si", 0.9995, 0.333, 0.543], ["C", 0.1667, 0.5, 0.5297], ["C", 0.3333, 0.8333, 0.5297], ["C", 0.1667, 1.0, 0.5297], ["C", 0.3333, 0.3333, 0.5297], ["C", 0.5, 0.6667, 0.5297], ["C", 0.5, 0.1667, 0.5297], ["C", 0.6667, 0.5, 0.5297], ["C", 0.8333, 0.8333, 0.5297], ["C", 0.6667, 1.0, 0.5297], ["C", 0.8333, 0.3333, 0.5297], ["C", 0.0, 0.6667, 0.5297], ["C", 0.0, 0.1667, 0.5297], ["Si", 0.1667, 0.5, 0.4884], ["Si", 0.3333, 0.8333, 0.4884], ["Si", 0.1667, 1.0, 0.4884], ["Si", 0.3333, 0.3333, 0.4884], ["Si", 0.5, 0.6667, 0.4884], ["Si", 0.5, 0.1667, 0.4884], ["Si", 0.6667, 0.5, 0.4884], ["Si", 0.8333, 0.8333, 0.4884], ["Si", 0.6667, 1.0, 0.4884], ["Si", 0.8333, 0.3333, 0.4884], ["Si", 0.0, 0.6667, 0.4884], ["Si", 0.0, 0.1667, 0.4884], ["C", 0.1667, 0.6667, 0.4746], ["C", 0.3333, 0.0, 0.4746], ["C", 0.1667, 0.1667, 0.4746], ["C", 0.3333, 0.5, 0.4746], ["C", 0.5, 0.8333, 0.4746], ["C", 0.5, 0.3333, 0.4746], ["C", 0.6667, 0.6667, 0.4746], ["C", 0.8333, 0.0, 0.4746], ["C", 0.6667, 0.1667, 0.4746], ["C", 0.8333, 0.5, 0.4746], ["C", 0.0, 0.8333, 0.4746], ["C", 0.0, 0.3333, 0.4746], ["Si", 0.1667, 0.6667, 0.4334], ["Si", 0.3333, 0.0, 0.4334], ["Si", 0.1667, 0.1667, 0.4334], ["Si", 0.3333, 0.5, 0.4334], ["Si", 0.5, 0.8333, 0.4334], ["Si", 0.5, 0.3333, 0.4334], ["Si", 0.6667, 0.6667, 0.4334], ["Si", 0.8333, 0.0, 0.4334], ["Si", 0.6667, 0.1667, 0.4334], ["Si", 0.8333, 0.5, 0.4334], ["Si", 0.0, 0.8333, 0.4334], ["Si", 0.0, 0.3333, 0.4334], ["C", 1.0, 0.5, 0.4198], ["C", 0.1667, 0.8333, 0.4198], ["C", 0.0, 0.0, 0.4198], ["C", 0.1667, 0.3333, 0.4198], ["C", 0.3333, 0.6667, 0.4198], ["C", 0.3333, 0.1667, 0.4198], ["C", 0.5, 0.5, 0.4198], ["C", 0.6667, 0.8333, 0.4198], ["C", 0.5, 1.0, 0.4198], ["C", 0.6667, 0.3333, 0.4198], ["C", 0.8333, 0.6667, 0.4198], ["C", 0.8333, 0.1667, 0.4198], ["Si", 1.0, 0.5, 0.3784], ["Si", 0.1667, 0.8333, 0.3784], ["Si", 0.0, 0.0, 0.3784], ["Si", 0.1667, 0.3333, 0.3784], ["Si", 0.3333, 0.6667, 0.3784], ["Si", 0.3333, 0.1667, 0.3784], ["Si", 0.5, 0.5, 0.3784], ["Si", 0.6667, 0.8333, 0.3784], ["Si", 0.5, 1.0, 0.3784], ["Si", 0.6667, 0.3333, 0.3784], ["Si", 0.8333, 0.6667, 0.3784], ["Si", 0.8333, 0.1667, 0.3784], ["C", 0.1667, 0.6667, 0.3647], ["C", 0.3333, 0.0, 0.3647], ["C", 0.1667, 0.1667, 0.3647], ["C", 0.3333, 0.5, 0.3647], ["C", 0.5, 0.8333, 0.3647], ["C", 0.5, 0.3333, 0.3647], ["C", 0.6667, 0.6667, 0.3647], ["C", 0.8333, 0.0, 0.3647], ["C", 0.6667, 0.1667, 0.3647], ["C", 0.8333, 0.5, 0.3647], ["C", 0.0, 0.8333, 0.3647], ["C", 0.0, 0.3333, 0.3647], ["H", 0.1667, 0.6667, 0.3413], ["H", 0.3333, 0.0, 0.3413], ["H", 0.1667, 0.1667, 0.3413], ["H", 0.3333, 0.5, 0.3413], ["H", 0.5, 0.8333, 0.3413], ["H", 0.5, 0.3333, 0.3413], ["H", 0.6667, 0.6667, 0.3413], ["H", 0.8333, 0.0, 0.3413], ["H", 0.6667, 0.1667, 0.3413], ["H", 0.8333, 0.5, 0.3413], ["H", 0.0, 0.8333, 0.3413], ["H", 0.0, 0.3333, 0.3413], ["Si", 0.9991, 0.5061, 0.9985], ["Si", 0.1666, 0.8359, 0.0013], ["Si", 0.0006, 0.0041, 0.0017], ["Si", 0.1645, 0.3381, 0.9967], ["Si", 0.3329, 0.6719, 0.0004], ["Si", 0.3237, 0.1616, 0.9982], ["Si", 0.5054, 0.5039, 0.9964], ["Si", 0.6585, 0.8376, 0.0017], ["Si", 0.4991, 0.0057, 0.0042], ["Si", 0.6676, 0.3321, 0.0016], ["Si", 0.8394, 0.673, 0.0007], ["Si", 0.8317, 0.1618, 0.9983], ["C", 0.1657, 0.6677, 0.014], ["C", 0.33, 0.0027, 0.0147], ["C", 0.1662, 0.1737, 0.0132], ["C", 0.3354, 0.5028, 0.0108], ["C", 0.4957, 0.8348, 0.0161], ["C", 0.496, 0.3324, 0.0114], ["C", 0.6676, 0.6709, 0.0118], ["C", 0.8301, 0.9979, 0.0145], ["C", 0.6698, 0.1678, 0.015], ["C", 0.8333, 0.5032, 0.014], ["C", 0.0022, 0.8379, 0.0151], ["C", 0.998, 0.3363, 0.0111], ["Si", 0.1664, 0.6665, 0.0551], ["Si", 0.3321, 0.0007, 0.0555], ["Si", 0.1671, 0.1688, 0.0546], ["Si", 0.3336, 0.4998, 0.0538], ["Si", 0.4993, 0.8332, 0.0562], ["Si", 0.4984, 0.3331, 0.054], ["Si", 0.6667, 0.6671, 0.0544], ["Si", 0.8325, 0.9995, 0.0553], ["Si", 0.6682, 0.1671, 0.0556], ["Si", 0.8339, 0.5006, 0.0551], ["Si", 0.0003, 0.834, 0.0556], ["Si", 0.9996, 0.3339, 0.0538], ["C", 0.1667, 0.5, 0.0686], ["C", 0.3333, 0.8333, 0.0686], ["C", 0.1667, 1.0, 0.0686], ["C", 0.3333, 0.3333, 0.0686], ["C", 0.5, 0.6667, 0.0686], ["C", 0.5, 0.1667, 0.0686], ["C", 0.6667, 0.5, 0.0686], ["C", 0.8333, 0.8333, 0.0686], ["C", 0.6667, 1.0, 0.0686], ["C", 0.8333, 0.3333, 0.0686], ["C", 0.0, 0.6667, 0.0686], ["C", 0.0, 0.1667, 0.0686], ["Si", 0.1667, 0.5, 0.11], ["Si", 0.3333, 0.8333, 0.11], ["Si", 0.1667, 1.0, 0.11], ["Si", 0.3333, 0.3333, 0.11], ["Si", 0.5, 0.6667, 0.11], ["Si", 0.5, 0.1667, 0.11], ["Si", 0.6667, 0.5, 0.11], ["Si", 0.8333, 0.8333, 0.11], ["Si", 0.6667, 1.0, 0.11], ["Si", 0.8333, 0.3333, 0.11], ["Si", 0.0, 0.6667, 0.11], ["Si", 0.0, 0.1667, 0.11], ["C", 0.1667, 0.6667, 0.1237], ["C", 0.3333, 0.0, 0.1237], ["C", 0.1667, 0.1667, 0.1237], ["C", 0.3333, 0.5, 0.1237], ["C", 0.5, 0.8333, 0.1237], ["C", 0.5, 0.3333, 0.1237], ["C", 0.6667, 0.6667, 0.1237], ["C", 0.8333, 0.0, 0.1237], ["C", 0.6667, 0.1667, 0.1237], ["C", 0.8333, 0.5, 0.1237], ["C", 0.0, 0.8333, 0.1237], ["C", 0.0, 0.3333, 0.1237], ["Si", 0.1667, 0.6667, 0.1649], ["Si", 0.3333, 0.0, 0.1649], ["Si", 0.1667, 0.1667, 0.1649], ["Si", 0.3333, 0.5, 0.1649], ["Si", 0.5, 0.8333, 0.1649], ["Si", 0.5, 0.3333, 0.1649], ["Si", 0.6667, 0.6667, 0.1649], ["Si", 0.8333, 0.0, 0.1649], ["Si", 0.6667, 0.1667, 0.1649], ["Si", 0.8333, 0.5, 0.1649], ["Si", 0.0, 0.8333, 0.1649], ["Si", 0.0, 0.3333, 0.1649], ["C", 1.0, 0.5, 0.1786], ["C", 0.1667, 0.8333, 0.1786], ["C", 0.0, 0.0, 0.1786], ["C", 0.1667, 0.3333, 0.1786], ["C", 0.3333, 0.6667, 0.1786], ["C", 0.3333, 0.1667, 0.1786], ["C", 0.5, 0.5, 0.1786], ["C", 0.6667, 0.8333, 0.1786], ["C", 0.5, 1.0, 0.1786], ["C", 0.6667, 0.3333, 0.1786], ["C", 0.8333, 0.6667, 0.1786], ["C", 0.8333, 0.1667, 0.1786], ["Si", 1.0, 0.5, 0.2199], ["Si", 0.1667, 0.8333, 0.2199], ["Si", 0.0, 0.0, 0.2199], ["Si", 0.1667, 0.3333, 0.2199], ["Si", 0.3333, 0.6667, 0.2199], ["Si", 0.3333, 0.1667, 0.2199], ["Si", 0.5, 0.5, 0.2199], ["Si", 0.6667, 0.8333, 0.2199], ["Si", 0.5, 1.0, 0.2199], ["Si", 0.6667, 0.3333, 0.2199], ["Si", 0.8333, 0.6667, 0.2199], ["Si", 0.8333, 0.1667, 0.2199], ["C", 0.1667, 0.6667, 0.2337], ["C", 0.3333, 0.0, 0.2337], ["C", 0.1667, 0.1667, 0.2337], ["C", 0.3333, 0.5, 0.2337], ["C", 0.5, 0.8333, 0.2337], ["C", 0.5, 0.3333, 0.2337], ["C", 0.6667, 0.6667, 0.2337], ["C", 0.8333, 0.0, 0.2337], ["C", 0.6667, 0.1667, 0.2337], ["C", 0.8333, 0.5, 0.2337], ["C", 0.0, 0.8333, 0.2337], ["C", 0.0, 0.3333, 0.2337], ["H", 0.1667, 0.6667, 0.257], ["H", 0.3333, 0.0, 0.257], ["H", 0.1667, 0.1667, 0.257], ["H", 0.3333, 0.5, 0.257], ["H", 0.5, 0.8333, 0.257], ["H", 0.5, 0.3333, 0.257], ["H", 0.6667, 0.6667, 0.257], ["H", 0.8333, 0.0, 0.257], ["H", 0.6667, 0.1667, 0.257], ["H", 0.8333, 0.5, 0.257], ["H", 0.0, 0.8333, 0.257], ["H", 0.0, 0.3333, 0.257], ["O", 0.1616, 0.3507, 0.9607], ["Si", 0.478, 0.8589, 0.9526], ["O", 0.0522, 0.9285, 0.8646], ["O", 0.1673, 0.8537, 0.6341], ["O", 0.3669, 0.209, 0.6354], ["O", 0.9179, 0.7021, 0.826], ["O", 0.5921, 0.032, 0.7298], ["O", 0.6273, 0.8531, 0.965], ["O", 0.6866, 0.4737, 0.8421], ["O", 0.7138, 0.4866, 0.9251], ["O", 0.4499, 0.3606, 0.7521], ["O", 0.2918, 0.1271, 0.9631], ["Si", 0.2355, 0.3362, 0.832], ["Si", 0.0122, 0.6875, 0.9495], ["O", 0.2762, 0.0033, 0.9128], ["O", 0.2002, 0.9076, 0.8254], ["O", 0.0268, 0.2844, 0.9052], ["O", 0.8221, 0.3173, 0.9213], ["Hf", 0.2616, 0.161, 0.7145], ["Si", 0.6302, 0.1002, 0.8539], ["O", 0.4321, 0.1344, 0.71], ["Si", 0.5914, 0.1672, 0.7137], ["O", 0.689, 0.3203, 0.632], ["Si", 0.6699, 0.9635, 0.7487], ["O", 0.4918, 0.9992, 0.9689], ["O", 0.1893, 0.0319, 0.6802], ["Si", 0.1169, 0.9994, 0.8321], ["Si", 0.1925, 0.554, 0.757], ["Hf", 0.7857, 0.5712, 0.6729], ["O", 0.1206, 0.6287, 0.823], ["O", 0.6827, 0.8409, 0.6353], ["O", 0.0991, 0.3658, 0.8313], ["Si", 0.0254, 0.4726, 0.704], ["O", 0.3167, 0.7047, 0.7713], ["O", 0.307, 0.6417, 0.6338], ["O", 0.8699, 0.3973, 0.8187], ["O", 0.6722, 0.3169, 0.7333], ["O", 0.0075, 0.541, 0.9627], ["O", 0.8098, 0.6379, 0.6321], ["Si", 0.6251, 0.4089, 0.7538], ["O", 0.8707, 0.6833, 0.9654], ["O", 0.6501, 0.8137, 0.7345], ["O", 0.9336, 0.3077, 0.7149], ["O", 0.5185, 0.5113, 0.9021], ["Hf", 0.8194, 0.889, 0.6678], ["O", 0.0942, 0.1884, 0.7236], ["O", 0.4802, 0.7084, 0.8765], ["O", 0.0191, 0.9525, 0.9182], ["O", 0.9165, 0.5189, 0.6903], ["O", 0.2725, 0.4629, 0.7481], ["Si", 0.6867, 0.328, 0.9325], ["Si", 0.7775, 0.6497, 0.8467], ["O", 0.8304, 0.128, 0.9641], ["Si", 0.4012, 0.5392, 0.8861], ["O", 0.7305, 0.7113, 0.6961], ["O", 0.7234, 0.7464, 0.9283], ["Si", 0.5681, 0.7835, 0.8467], ["Si", 0.9875, 0.8236, 0.8932], ["O", 0.6728, 0.1857, 0.6821], ["O", 0.0211, 0.5019, 0.6325], ["O", 0.0038, 0.9845, 0.6356], ["Si", 0.1621, 0.4978, 0.6463], ["Si", 0.0491, 0.9105, 0.7685], ["O", 0.0668, 0.4526, 0.7796], ["Si", 0.4344, 0.3541, 0.6581], ["O", 0.0267, 0.7201, 0.9147], ["Si", 0.0785, 0.7483, 0.8129], ["O", 0.4779, 0.4877, 0.634], ["Si", 0.7056, 0.3652, 0.8193], ["Si", 0.6732, 0.1735, 0.6476], ["O", 0.6764, 0.3183, 0.9672], ["Si", 0.936, 0.1592, 0.7207], ["Si", 0.1957, 0.0725, 0.9324], ["O", 0.6111, 0.1945, 0.8279], ["O", 0.5298, 0.5176, 0.9608], ["O", 0.8122, 0.1631, 0.6341], ["O", 0.4605, 0.8986, 0.9196], ["O", 0.7832, 0.2147, 0.8695], ["O", 0.3267, 0.3267, 0.6841], ["O", 0.4832, 0.0419, 0.8731], ["O", 0.1481, 0.491, 0.6806], ["O", 0.528, 0.0324, 0.6343], ["O", 0.153, 0.825, 0.9653], ["Si", 0.1703, 0.3418, 0.9251], ["O", 0.1183, 0.5839, 0.7297], ["O", 0.7062, 0.5761, 0.743], ["Si", 0.467, 0.7408, 0.7871], ["O", 0.3503, 0.7042, 0.9647], ["O", 0.193, 0.1708, 0.8388], ["O", 0.5904, 0.4072, 0.6737], ["O", 0.9558, 0.8019, 0.6732], ["O", 0.6437, 0.9585, 0.8461], ["O", 0.5082, 0.617, 0.7773], ["Si", 0.6259, 0.5727, 0.9298], ["Si", 0.4397, 0.0335, 0.907], ["O", 0.2777, 0.4994, 0.9109], ["O", 0.2224, 0.2245, 0.9192], ["O", 0.1849, 0.025, 0.7503], ["O", 0.006, 0.0119, 0.9665], ["O", 0.9029, 0.8461, 0.7474], ["O", 0.1614, 0.3544, 0.633], ["O", 0.0631, 0.7678, 0.7782], ["O", 0.0282, 0.9749, 0.8007], ["O", 0.8391, 0.0846, 0.75], ["O", 0.6583, 0.3934, 0.7874], ["Hf", 0.8301, 0.9553, 0.9401], ["O", 0.8544, 0.0453, 0.6932], ["Si", 0.8549, 0.2149, 0.9008], ["Si", 0.385, 0.4505, 0.7698], ["Si", 0.7487, 0.7375, 0.7325], ["O", 0.5414, 0.1935, 0.9199], ["O", 0.7865, 0.044, 0.9079], ["O", 0.6827, 0.7276, 0.8394], ["O", 0.3123, 0.3723, 0.8002], ["Si", 0.0388, 0.4577, 0.814], ["O", 0.3422, 0.4373, 0.8575], ["Si", 0.0982, 0.9207, 0.6562], ["O", 0.8347, 0.6969, 0.88], ["O", 0.5916, 0.9057, 0.7801], ["O", 0.4441, 0.7248, 0.8217]]}, "structure_after_r2scan": {"lattice_angstrom": [[9.228, 5.328, 0.0], [-9.228, 5.328, 0.0], [0.0, 0.0, 45.8]], "sites_fractional": [["Si", 0.0017, 0.5006, 0.5969], ["Si", 0.1678, 0.835, 0.5978], ["Si", 0.0009, 0.996, 0.5988], ["Si", 0.1652, 0.3339, 0.5976], ["Si", 0.331, 0.6636, 0.5984], ["Si", 0.342, 0.1742, 0.6001], ["Si", 0.4961, 0.4971, 0.5989], ["Si", 0.6673, 0.832, 0.5996], ["Si", 0.5028, 0.0031, 0.5985], ["Si", 0.6719, 0.332, 0.5969], ["Si", 0.8268, 0.6605, 0.5973], ["Si", 0.8325, 0.1659, 0.5979], ["C", 0.1681, 0.6692, 0.5842], ["C", 0.3354, 0.0033, 0.5856], ["C", 0.1684, 0.1659, 0.5866], ["C", 0.3327, 0.4991, 0.5839], ["C", 0.4997, 0.8328, 0.5865], ["C", 0.5052, 0.3358, 0.5846], ["C", 0.6625, 0.6652, 0.5848], ["C", 0.8355, 0.9994, 0.5858], ["C", 0.6675, 0.1649, 0.583], ["C", 0.8354, 0.4995, 0.584], ["C", 0.9979, 0.83, 0.5847], ["C", 0.9983, 0.3315, 0.5839], ["Si", 0.167, 0.6673, 0.5432], ["Si", 0.3341, 0.0012, 0.5439], ["Si", 0.167, 0.1664, 0.544], ["Si", 0.3335, 0.5, 0.5433], ["Si", 0.4998, 0.8329, 0.5441], ["Si", 0.5009, 0.3337, 0.5435], ["Si", 0.6652, 0.6662, 0.5436], ["Si", 0.8339, 0.9998, 0.5438], ["Si", 0.6667, 0.1663, 0.5428], ["Si", 0.8337, 0.4998, 0.543], ["Si", 0.9993, 0.8326, 0.5434], ["Si", 0.9992, 0.3327, 0.5431], ["C", 0.1667, 0.5, 0.5297], ["C", 0.3333, 0.8333, 0.5297], ["C", 0.1667, 1.0, 0.5297], ["C", 0.3333, 0.3333, 0.5297], ["C", 0.5, 0.6667, 0.5297], ["C", 0.5, 0.1667, 0.5297], ["C", 0.6667, 0.5, 0.5297], ["C", 0.8333, 0.8333, 0.5297], ["C", 0.6667, 1.0, 0.5297], ["C", 0.8333, 0.3333, 0.5297], ["C", 0.0, 0.6667, 0.5297], ["C", 0.0, 0.1667, 0.5297], ["Si", 0.1667, 0.5, 0.4884], ["Si", 0.3333, 0.8333, 0.4884], ["Si", 0.1667, 1.0, 0.4884], ["Si", 0.3333, 0.3333, 0.4884], ["Si", 0.5, 0.6667, 0.4884], ["Si", 0.5, 0.1667, 0.4884], ["Si", 0.6667, 0.5, 0.4884], ["Si", 0.8333, 0.8333, 0.4884], ["Si", 0.6667, 1.0, 0.4884], ["Si", 0.8333, 0.3333, 0.4884], ["Si", 0.0, 0.6667, 0.4884], ["Si", 0.0, 0.1667, 0.4884], ["C", 0.1667, 0.6667, 0.4746], ["C", 0.3333, 0.0, 0.4746], ["C", 0.1667, 0.1667, 0.4746], ["C", 0.3333, 0.5, 0.4746], ["C", 0.5, 0.8333, 0.4746], ["C", 0.5, 0.3333, 0.4746], ["C", 0.6667, 0.6667, 0.4746], ["C", 0.8333, 0.0, 0.4746], ["C", 0.6667, 0.1667, 0.4746], ["C", 0.8333, 0.5, 0.4746], ["C", 0.0, 0.8333, 0.4746], ["C", 0.0, 0.3333, 0.4746], ["Si", 0.1667, 0.6667, 0.4334], ["Si", 0.3333, 0.0, 0.4334], ["Si", 0.1667, 0.1667, 0.4334], ["Si", 0.3333, 0.5, 0.4334], ["Si", 0.5, 0.8333, 0.4334], ["Si", 0.5, 0.3333, 0.4334], ["Si", 0.6667, 0.6667, 0.4334], ["Si", 0.8333, 0.0, 0.4334], ["Si", 0.6667, 0.1667, 0.4334], ["Si", 0.8333, 0.5, 0.4334], ["Si", 0.0, 0.8333, 0.4334], ["Si", 0.0, 0.3333, 0.4334], ["C", 1.0, 0.5, 0.4198], ["C", 0.1667, 0.8333, 0.4198], ["C", 0.0, 0.0, 0.4198], ["C", 0.1667, 0.3333, 0.4198], ["C", 0.3333, 0.6667, 0.4198], ["C", 0.3333, 0.1667, 0.4198], ["C", 0.5, 0.5, 0.4198], ["C", 0.6667, 0.8333, 0.4198], ["C", 0.5, 1.0, 0.4198], ["C", 0.6667, 0.3333, 0.4198], ["C", 0.8333, 0.6667, 0.4198], ["C", 0.8333, 0.1667, 0.4198], ["Si", 1.0, 0.5, 0.3784], ["Si", 0.1667, 0.8333, 0.3784], ["Si", 0.0, 0.0, 0.3784], ["Si", 0.1667, 0.3333, 0.3784], ["Si", 0.3333, 0.6667, 0.3784], ["Si", 0.3333, 0.1667, 0.3784], ["Si", 0.5, 0.5, 0.3784], ["Si", 0.6667, 0.8333, 0.3784], ["Si", 0.5, 1.0, 0.3784], ["Si", 0.6667, 0.3333, 0.3784], ["Si", 0.8333, 0.6667, 0.3784], ["Si", 0.8333, 0.1667, 0.3784], ["C", 0.1667, 0.6667, 0.3647], ["C", 0.3333, 0.0, 0.3647], ["C", 0.1667, 0.1667, 0.3647], ["C", 0.3333, 0.5, 0.3647], ["C", 0.5, 0.8333, 0.3647], ["C", 0.5, 0.3333, 0.3647], ["C", 0.6667, 0.6667, 0.3647], ["C", 0.8333, 0.0, 0.3647], ["C", 0.6667, 0.1667, 0.3647], ["C", 0.8333, 0.5, 0.3647], ["C", 0.0, 0.8333, 0.3647], ["C", 0.0, 0.3333, 0.3647], ["H", 0.1667, 0.6667, 0.3413], ["H", 0.3333, 0.0, 0.3413], ["H", 0.1667, 0.1667, 0.3413], ["H", 0.3333, 0.5, 0.3413], ["H", 0.5, 0.8333, 0.3413], ["H", 0.5, 0.3333, 0.3413], ["H", 0.6667, 0.6667, 0.3413], ["H", 0.8333, 0.0, 0.3413], ["H", 0.6667, 0.1667, 0.3413], ["H", 0.8333, 0.5, 0.3413], ["H", 0.0, 0.8333, 0.3413], ["H", 0.0, 0.3333, 0.3413], ["Si", 0.9981, 0.5034, 0.9988], ["Si", 0.1665, 0.8333, 0.0013], ["Si", 0.0056, 0.0032, 0.0008], ["Si", 0.1639, 0.3365, 0.9969], ["Si", 0.3325, 0.6693, 0.0007], ["Si", 0.3265, 0.1615, 0.9989], ["Si", 0.5039, 0.5008, 0.9971], ["Si", 0.6578, 0.8349, 0.0016], ["Si", 0.4989, 0.0036, 0.004], ["Si", 0.6661, 0.3293, 0.0016], ["Si", 0.838, 0.6703, 0.0007], ["Si", 0.8333, 0.1594, 0.9979], ["C", 0.1654, 0.6656, 0.014], ["C", 0.3303, 0.0005, 0.0148], ["C", 0.1668, 0.1726, 0.0132], ["C", 0.3347, 0.5006, 0.0111], ["C", 0.4959, 0.8333, 0.0161], ["C", 0.4969, 0.3314, 0.0121], ["C", 0.6669, 0.6688, 0.0119], ["C", 0.8328, 0.9953, 0.0136], ["C", 0.6703, 0.1657, 0.0148], ["C", 0.8319, 0.5006, 0.0139], ["C", 0.0022, 0.8362, 0.0148], ["C", 0.9975, 0.3343, 0.0113], ["Si", 0.1663, 0.6661, 0.055], ["Si", 0.3321, 0.0, 0.0555], ["Si", 0.1669, 0.1684, 0.0545], ["Si", 0.3334, 0.4994, 0.0538], ["Si", 0.4992, 0.833, 0.0562], ["Si", 0.4985, 0.3328, 0.0542], ["Si", 0.6668, 0.667, 0.0544], ["Si", 0.8332, 0.9988, 0.0549], ["Si", 0.6683, 0.1666, 0.0553], ["Si", 0.8335, 0.5, 0.055], ["Si", 0.0004, 0.834, 0.0554], ["Si", 0.9992, 0.3335, 0.0538], ["C", 0.1667, 0.5, 0.0686], ["C", 0.3333, 0.8333, 0.0686], ["C", 0.1667, 1.0, 0.0686], ["C", 0.3333, 0.3333, 0.0686], ["C", 0.5, 0.6667, 0.0686], ["C", 0.5, 0.1667, 0.0686], ["C", 0.6667, 0.5, 0.0686], ["C", 0.8333, 0.8333, 0.0686], ["C", 0.6667, 1.0, 0.0686], ["C", 0.8333, 0.3333, 0.0686], ["C", 0.0, 0.6667, 0.0686], ["C", 0.0, 0.1667, 0.0686], ["Si", 0.1667, 0.5, 0.11], ["Si", 0.3333, 0.8333, 0.11], ["Si", 0.1667, 1.0, 0.11], ["Si", 0.3333, 0.3333, 0.11], ["Si", 0.5, 0.6667, 0.11], ["Si", 0.5, 0.1667, 0.11], ["Si", 0.6667, 0.5, 0.11], ["Si", 0.8333, 0.8333, 0.11], ["Si", 0.6667, 1.0, 0.11], ["Si", 0.8333, 0.3333, 0.11], ["Si", 0.0, 0.6667, 0.11], ["Si", 0.0, 0.1667, 0.11], ["C", 0.1667, 0.6667, 0.1237], ["C", 0.3333, 0.0, 0.1237], ["C", 0.1667, 0.1667, 0.1237], ["C", 0.3333, 0.5, 0.1237], ["C", 0.5, 0.8333, 0.1237], ["C", 0.5, 0.3333, 0.1237], ["C", 0.6667, 0.6667, 0.1237], ["C", 0.8333, 0.0, 0.1237], ["C", 0.6667, 0.1667, 0.1237], ["C", 0.8333, 0.5, 0.1237], ["C", 0.0, 0.8333, 0.1237], ["C", 0.0, 0.3333, 0.1237], ["Si", 0.1667, 0.6667, 0.1649], ["Si", 0.3333, 0.0, 0.1649], ["Si", 0.1667, 0.1667, 0.1649], ["Si", 0.3333, 0.5, 0.1649], ["Si", 0.5, 0.8333, 0.1649], ["Si", 0.5, 0.3333, 0.1649], ["Si", 0.6667, 0.6667, 0.1649], ["Si", 0.8333, 0.0, 0.1649], ["Si", 0.6667, 0.1667, 0.1649], ["Si", 0.8333, 0.5, 0.1649], ["Si", 0.0, 0.8333, 0.1649], ["Si", 0.0, 0.3333, 0.1649], ["C", 1.0, 0.5, 0.1786], ["C", 0.1667, 0.8333, 0.1786], ["C", 0.0, 0.0, 0.1786], ["C", 0.1667, 0.3333, 0.1786], ["C", 0.3333, 0.6667, 0.1786], ["C", 0.3333, 0.1667, 0.1786], ["C", 0.5, 0.5, 0.1786], ["C", 0.6667, 0.8333, 0.1786], ["C", 0.5, 1.0, 0.1786], ["C", 0.6667, 0.3333, 0.1786], ["C", 0.8333, 0.6667, 0.1786], ["C", 0.8333, 0.1667, 0.1786], ["Si", 1.0, 0.5, 0.2199], ["Si", 0.1667, 0.8333, 0.2199], ["Si", 0.0, 0.0, 0.2199], ["Si", 0.1667, 0.3333, 0.2199], ["Si", 0.3333, 0.6667, 0.2199], ["Si", 0.3333, 0.1667, 0.2199], ["Si", 0.5, 0.5, 0.2199], ["Si", 0.6667, 0.8333, 0.2199], ["Si", 0.5, 1.0, 0.2199], ["Si", 0.6667, 0.3333, 0.2199], ["Si", 0.8333, 0.6667, 0.2199], ["Si", 0.8333, 0.1667, 0.2199], ["C", 0.1667, 0.6667, 0.2337], ["C", 0.3333, 0.0, 0.2337], ["C", 0.1667, 0.1667, 0.2337], ["C", 0.3333, 0.5, 0.2337], ["C", 0.5, 0.8333, 0.2337], ["C", 0.5, 0.3333, 0.2337], ["C", 0.6667, 0.6667, 0.2337], ["C", 0.8333, 0.0, 0.2337], ["C", 0.6667, 0.1667, 0.2337], ["C", 0.8333, 0.5, 0.2337], ["C", 0.0, 0.8333, 0.2337], ["C", 0.0, 0.3333, 0.2337], ["H", 0.1667, 0.6667, 0.257], ["H", 0.3333, 0.0, 0.257], ["H", 0.1667, 0.1667, 0.257], ["H", 0.3333, 0.5, 0.257], ["H", 0.5, 0.8333, 0.257], ["H", 0.5, 0.3333, 0.257], ["H", 0.6667, 0.6667, 0.257], ["H", 0.8333, 0.0, 0.257], ["H", 0.6667, 0.1667, 0.257], ["H", 0.8333, 0.5, 0.257], ["H", 0.0, 0.8333, 0.257], ["H", 0.0, 0.3333, 0.257], ["O", 0.1562, 0.347, 0.9612], ["Si", 0.4744, 0.8528, 0.9525], ["O", 0.0412, 0.9088, 0.8642], ["O", 0.1697, 0.8491, 0.6336], ["O", 0.364, 0.2013, 0.6354], ["O", 0.907, 0.6805, 0.8257], ["O", 0.5855, 0.0057, 0.728], ["O", 0.6253, 0.8488, 0.9649], ["O", 0.6768, 0.4537, 0.8422], ["O", 0.7033, 0.4764, 0.9253], ["O", 0.4419, 0.337, 0.7523], ["O", 0.297, 0.1285, 0.9642], ["Si", 0.2265, 0.3139, 0.8321], ["Si", 0.0086, 0.6813, 0.9496], ["O", 0.2584, 0.9911, 0.9158], ["O", 0.1904, 0.8838, 0.826], ["O", 0.0064, 0.2607, 0.9067], ["O", 0.8077, 0.3037, 0.9219], ["Hf", 0.2603, 0.1459, 0.715], ["Si", 0.6098, 0.0788, 0.855], ["O", 0.4265, 0.113, 0.7095], ["Si", 0.5853, 0.1446, 0.7135], ["O", 0.6929, 0.3201, 0.6326], ["Si", 0.6632, 0.9384, 0.7474], ["O", 0.491, 0.994, 0.9687], ["O", 0.1858, 0.022, 0.6802], ["Si", 0.1086, 0.9776, 0.8319], ["Si", 0.1823, 0.5285, 0.7576], ["Hf", 0.7848, 0.5516, 0.6714], ["O", 0.1081, 0.6039, 0.8235], ["O", 0.6799, 0.8358, 0.6352], ["O", 0.089, 0.3417, 0.8317], ["Si", 0.0188, 0.4514, 0.7041], ["O", 0.3077, 0.68, 0.7712], ["O", 0.3044, 0.6386, 0.6339], ["O", 0.8579, 0.3705, 0.8196], ["O", 0.6635, 0.2896, 0.7345], ["O", 0.0037, 0.5359, 0.963], ["O", 0.8008, 0.6378, 0.6322], ["Si", 0.6177, 0.3854, 0.7542], ["O", 0.8682, 0.6813, 0.9652], ["O", 0.6463, 0.7891, 0.7337], ["O", 0.9305, 0.284, 0.7133], ["O", 0.5023, 0.4933, 0.9033], ["Hf", 0.8154, 0.8652, 0.6669], ["O", 0.0895, 0.1666, 0.7242], ["O", 0.4653, 0.6868, 0.8763], ["O", 0.9973, 0.9333, 0.9171], ["O", 0.9061, 0.4941, 0.691], ["O", 0.2621, 0.4374, 0.7486], ["Si", 0.6727, 0.3167, 0.9326], ["Si", 0.7673, 0.6299, 0.8466], ["O", 0.8384, 0.1223, 0.9639], ["Si", 0.386, 0.5181, 0.8861], ["O", 0.7315, 0.6887, 0.6956], ["O", 0.7097, 0.7344, 0.9278], ["Si", 0.5562, 0.7634, 0.8469], ["Si", 0.9754, 0.807, 0.893], ["O", 0.6704, 0.1733, 0.6821], ["O", 0.0192, 0.5011, 0.6326], ["O", 0.0009, 0.9732, 0.6359], ["Si", 0.1599, 0.4949, 0.6463], ["Si", 0.0453, 0.8881, 0.7681], ["O", 0.0567, 0.4282, 0.7803], ["Si", 0.4305, 0.3447, 0.6583], ["O", 0.0202, 0.7086, 0.9147], ["Si", 0.0685, 0.725, 0.8132], ["O", 0.4736, 0.4789, 0.6344], ["Si", 0.695, 0.3432, 0.8199], ["Si", 0.673, 0.1687, 0.6476], ["O", 0.6663, 0.3096, 0.9673], ["Si", 0.9314, 0.1354, 0.7201], ["Si", 0.1752, 0.057, 0.9368], ["O", 0.5953, 0.173, 0.8284], ["O", 0.5236, 0.5102, 0.9615], ["O", 0.8125, 0.1613, 0.6339], ["O", 0.4458, 0.8874, 0.92], ["O", 0.763, 0.1942, 0.8706], ["O", 0.3241, 0.3143, 0.6848], ["O", 0.4623, 0.0261, 0.874], ["O", 0.1456, 0.4839, 0.6806], ["O", 0.5268, 0.0312, 0.6339], ["O", 0.1491, 0.8204, 0.9652], ["Si", 0.1541, 0.325, 0.9257], ["O", 0.1061, 0.5582, 0.7306], ["O", 0.6991, 0.5519, 0.7431], ["Si", 0.4597, 0.7184, 0.7866], ["O", 0.348, 0.699, 0.965], ["O", 0.1858, 0.1489, 0.8384], ["O", 0.5865, 0.3956, 0.6737], ["O", 0.9591, 0.7844, 0.6728], ["O", 0.6249, 0.9378, 0.8473], ["O", 0.5011, 0.5945, 0.777], ["Si", 0.614, 0.5611, 0.9301], ["Si", 0.4201, 0.021, 0.9081], ["O", 0.2581, 0.4784, 0.9096], ["O", 0.202, 0.2048, 0.9209], ["O", 0.1813, 0.0031, 0.7499], ["O", 0.022, 0.0102, 0.9644], ["O", 0.8989, 0.8219, 0.747], ["O", 0.1585, 0.3518, 0.633], ["O", 0.058, 0.7457, 0.7784], ["O", 0.0232, 0.9535, 0.8001], ["O", 0.8317, 0.0614, 0.7491], ["O", 0.6512, 0.3732, 0.7879], ["Hf", 0.8245, 0.9437, 0.9391], ["O", 0.8519, 0.0197, 0.6927], ["Si", 0.8354, 0.1966, 0.9019], ["Si", 0.3771, 0.4279, 0.77], ["Si", 0.7456, 0.7134, 0.732], ["O", 0.5277, 0.1824, 0.92], ["O", 0.7608, 0.0245, 0.9092], ["O", 0.6735, 0.7101, 0.8398], ["O", 0.3058, 0.3524, 0.8006], ["Si", 0.0272, 0.4329, 0.8146], ["O", 0.3329, 0.4149, 0.8576], ["Si", 0.0979, 0.91, 0.6562], ["O", 0.8243, 0.6772, 0.8799], ["O", 0.5843, 0.8823, 0.7788], ["O", 0.4366, 0.7043, 0.8211]]}, "definitions": "The barrier for holes is the channel's valence edge less the insulator's, and that for electrons is the insulator's conduction edge less the channel's. By our own rule, the glass's valence edge passes over one filled level for every 20 anions, which in oxides usually puts it 0.2 to 0.7 eV under the highest, and with nitrogen can put it further. Its conduction edge passes over up to as many empty levels that are spread over fewer than ten atoms.", "run_times": ["r²SCAN and HSE06 on the channel's crystal (8 atoms): 8 s on 16 vCPUs (Intel Xeon).", "melt, quench and vibrations of the glass with PET-MAD, 6 runs (114 atoms): 2,569 to 2,647 s each on 4 vCPUs (AMD EPYC).", "r²SCAN relaxation of the glass in the DFT code, 6 runs (114 atoms): 123 to 323 s each on 16 vCPUs (AMD EPYC, Intel Xeon).", "levels of the glass in the DFT code, once with HSE06 and twice with dielectric-dependent PBE0, 6 runs (114 atoms): 223 to 369 s each on 16 vCPUs (AMD EPYC, Intel Xeon).", "melt and quench of the insulator on the channel with PET-MAD, 10 runs (288 atoms): 881 to 2,048 s each on 16 vCPUs (AMD EPYC, Intel Xeon).", "r²SCAN relaxation of the stack in the DFT code, 10 runs (384 atoms): 214 to 573 s each on 16 vCPUs (AMD EPYC, Intel Xeon)."]}